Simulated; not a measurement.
{"material": "RuAl(110) on BeO(11−20) (wurtzite structure)", "family": "metal films on oxides and halides", "design": {"metal": "RuAl(110)", "substrate": "BeO(11-20)"}, "interface": "RuAl(110) on BeO(11−20) (wurtzite structure)", "metal_structure": "caesium chloride", "model": "A clean film on a clean face, at 0 K. It is strained to a common cell with at least six of its atoms to a layer, and never to a smaller one or a multiple of that, even where the two lattices match, so it usually meets the face at many different sites. The work of adhesion is the work to part them, or twice the metal's surface energy if that is less. The contact angle follows from it by the Young–Dupré equation.", "method": "r²SCAN+rVV10 with PAW at 450 eV, in the DFT code. The learned potential PET-MAD searched for the face's reconstruction and the film's placing, and DFT relaxed the lowest that it found, with the ceramic's lower half held and the film's outer layers rigid. There is no dipole correction. Each material's crystal and surface energy, and an insulator's band edges, were calculated once beforehand, and aren't among this design's timed runs.", "check_against_measurements": {"summary": "The work of adhesion was compared with published wetting, mostly read at second hand (Harding 1970, Ogino 1973, Li 1992, Gladkikh 2015, and others). Nearly all is of liquid drops, whose works were divided by 0.78, the median ratio of the liquids' measured tensions to the calculated surface energies. On 46 pairs, changes were 0.73 J/m² off, against 0.84 for predicting none, but changes of substrate alone were no better than predicting none, and Fe, Co and Ni on silica came out about 1 J/m² too low. So the least change is supported only for a change of metal. A single contact angle, fitted to all pairs, does better, at 0.60. Pairs that reacted in the laboratory were left out, though some are allowed here, such as Ti on MgO. The angle was not scored, and the height and the barrier are unchecked. Three pairs that were found later, on Y₂O₃ and BaTiO₃, were missed by 0.4 to 0.6 J/m², and leave those figures nearly as they are. Only 16 of the listed crystals were compared, so the rest are unchecked, as are films of Sb, Bi and compounds.", "properties": {"work of adhesion": {"bar": "missed, with an error in a change of 0.73 J/m² where at most 0.45 was allowed, and 73% of signs right where 80% were needed", "least_change_taken_as_resolved": "0.8 J/m²"}}, "failed": {"a work of adhesion's change between two substrates": "an error in a change of 0.68 J/m², against a bar of 0.45 and 0.60 for predicting no change"}}, "known_limit": "The work to part is the strained film's, while the metal's surface energy is the unstrained one. The contact angle, the cap on the work of adhesion and any interface energy therefore mix the two, and may be biased where the strain changes the film's area by over 5%, as it does in this cell. The size of that bias wasn't calculated.", "warnings": ["The film is perfectly ordered, and none of its elements is let gather at a face. Its contact angle is only formal."], "work_of_adhesion_J_per_m2": 0.98, "work_to_part_J_per_m2": 0.98, "work_to_part_before_sides_relax_J_per_m2": 1.56, "work_to_part_by_PET_MAD_J_per_m2": 0.78, "given_back_as_sides_relax_J_per_m2": {"film": 0.17, "ceramic": 0.41}, "contact_angle_degrees": 130, "metal_surface_energy_J_per_m2": 2.7, "ceramic_surface_energy_mean_of_both_faces_J_per_m2": 1.84, "first_layer_above_highest_ceramic_atom_angstrom": 2.07, "first_layer_to_nearest_ceramic_atom": {"Al–Be": {"least_angstrom": 2.52, "mean_angstrom": 2.61, "film_atoms": 3, "film_atoms_near_the_least": 3, "near_means_within_angstrom": 0.35}, "Al–O": {"least_angstrom": 2.02, "mean_angstrom": 2.5, "film_atoms": 3, "film_atoms_near_the_least": 2, "near_means_within_angstrom": 0.35}, "Ru–Be": {"least_angstrom": 2.47, "mean_angstrom": 2.55, "film_atoms": 3, "film_atoms_near_the_least": 3, "near_means_within_angstrom": 0.35}, "Ru–O": {"least_angstrom": 2.18, "mean_angstrom": 2.52, "film_atoms": 3, "film_atoms_near_the_least": 2, "near_means_within_angstrom": 0.35}}, "in_the_top_angstrom_of_a_cell_of_the_bare_face": "2 O and 2 Be", "area_angstrom2": 40.6, "film_principal_strains": [0.0421, 0.0362], "angle_as_laid_between_film_shortest_in_plane_bond_and_face_shortest_repeat_degrees": 35.4, "k_mesh": [6, 3, 1], "electron_barrier_with_HSE06_edges_eV": 5.07, "ceramic_HSE06_gap_on_its_mesh_eV": 9.63, "barrier_range_over_the_middle_atoms_eV": 0.37, "barrier_definition": "The bulk's HSE06 conduction edge, lined up on the electrostatic potential at the slab's middle atoms, less the slab's r²SCAN+rVV10 Fermi level. The range is the span of those atoms' line-ups. That span is between single sites of a thin, relaxed slab, and isn't the mean's error. In 173 test designs the innermost atoms alone moved the mean by at most about 0.25 eV.", "bulk_HSE06_and_r2SCAN_edges_seconds_on_16_CPUs": 11, "crystals": ["RuAl is indexed in Pm-3m, with a = 2.977 Å, as DFT relaxed it. It started from the Crystallography Open Database's entry 1527371, which PET-MAD relaxed first."], "structure_relaxed_by_PET_MAD": {"cell_angstrom": [[0.0, 4.362, 0.0], [-9.307, 0.0, 0.0], [0.0, 0.0, 27.305]], "elements": ["Be", "Be", "O", "O", "Be", "Be", "O", "O", "Be", "Be", "Be", "Be", "O", "O", "O", "O", "Be", "Be", "O", "O", "Be", "Be", "O", "O", "Be", "Be", "Be", "Be", "O", "O", "O", "O", "Be", "Be", "Be", "Be", "O", "O", "O", "O", "Be", "Be", "O", "O", "Be", "Be", "O", "O", "Be", "Be", "Be", "Be", "O", "O", "O", "O", "Al", "Al", "Al", "Ru", "Ru", "Ru", "Al", "Al", "Al", "Ru", "Ru", "Ru", "Al", "Al", "Al", "Ru", "Ru", "Ru", "Al", "Al", "Al", "Ru", "Ru", "Ru"], "positions_angstrom": [[-1.718, 2.07, 5.68], [-6.371, 2.07, 5.68], [-1.571, 0.567, 5.5], [-6.225, 0.567, 5.5], [-2.934, 4.251, 5.682], [-7.588, 4.251, 5.682], [-3.082, 2.748, 5.502], [-7.736, 2.748, 5.502], [-0.76, -0.0, 6.768], [-5.413, -0.0, 6.768], [-3.893, 2.181, 6.768], [-8.547, 2.181, 6.768], [-0.779, 2.714, 6.8], [-5.433, 2.714, 6.8], [-3.874, 0.533, 6.801], [-8.527, 0.533, 6.801], [-1.554, 2.173, 8.177], [-6.208, 2.173, 8.177], [-1.545, 0.528, 8.163], [-6.198, 0.528, 8.163], [-3.098, 4.354, 8.178], [-7.752, 4.354, 8.178], [-3.108, 2.708, 8.164], [-7.762, 2.708, 8.164], [-0.776, 4.357, 9.509], [-5.429, 4.357, 9.509], [-3.878, 2.176, 9.509], [-8.531, 2.176, 9.509], [-0.776, 2.71, 9.509], [-5.429, 2.71, 9.509], [-3.878, 0.528, 9.509], [-8.531, 0.528, 9.509], [-3.084, 4.35, 10.816], [-7.767, 4.354, 10.845], [-1.536, 2.172, 10.851], [-6.217, 2.179, 10.827], [-3.083, 2.709, 10.84], [-7.772, 2.711, 10.872], [-1.532, 0.526, 10.896], [-6.219, 0.535, 10.861], [-3.888, 2.163, 12.148], [-8.528, 2.177, 12.246], [-3.888, 0.534, 12.168], [-8.532, 0.539, 12.283], [-0.777, 4.354, 12.279], [-5.404, 4.358, 12.167], [-0.767, 2.712, 12.268], [-5.398, 2.73, 12.166], [-3.106, 4.266, 13.388], [-7.596, 4.311, 13.454], [-1.655, 2.144, 13.513], [-6.164, 2.176, 13.449], [-3.125, 2.73, 13.425], [-7.615, 2.765, 13.454], [-1.677, 0.551, 13.597], [-6.13, 0.591, 13.512], [-5.527, 4.906, 15.438], [-8.632, 5.029, 15.824], [-11.652, 4.989, 15.657], [-3.867, 2.827, 15.464], [-7.266, 2.846, 15.577], [-10.15, 2.792, 15.758], [-5.507, 2.816, 17.58], [-8.593, 2.827, 17.733], [-11.797, 2.824, 17.649], [-4.009, 5.003, 17.608], [-6.995, 5.002, 17.654], [-10.209, 5.012, 17.698], [-5.521, 5.004, 19.7], [-8.623, 5.004, 19.7], [-11.726, 5.004, 19.7], [-3.97, 2.823, 19.7], [-7.072, 2.823, 19.7], [-10.174, 2.823, 19.7], [-5.521, 2.823, 21.805], [-8.623, 2.823, 21.805], [-11.726, 2.823, 21.805], [-3.97, 5.004, 21.805], [-7.072, 5.004, 21.805], [-10.174, 5.004, 21.805]]}, "structure_relaxed_by_DFT": {"cell_angstrom": [[0.0, 4.362, 0.0], [-9.307, 0.0, 0.0], [0.0, 0.0, 27.305]], "elements": ["Be", "Be", "O", "O", "Be", "Be", "O", "O", "Be", "Be", "Be", "Be", "O", "O", "O", "O", "Be", "Be", "O", "O", "Be", "Be", "O", "O", "Be", "Be", "Be", "Be", "O", "O", "O", "O", "Be", "Be", "Be", "Be", "O", "O", "O", "O", "Be", "Be", "O", "O", "Be", "Be", "O", "O", "Be", "Be", "Be", "Be", "O", "O", "O", "O", "Al", "Al", "Al", "Ru", "Ru", "Ru", "Al", "Al", "Al", "Ru", "Ru", "Ru", "Al", "Al", "Al", "Ru", "Ru", "Ru", "Al", "Al", "Al", "Ru", "Ru", "Ru"], "positions_angstrom": [[-1.718, 2.07, 5.68], [-6.371, 2.07, 5.68], [-1.571, 0.567, 5.5], [-6.225, 0.567, 5.5], [-2.934, 4.251, 5.682], [-7.588, 4.251, 5.682], [-3.082, 2.748, 5.502], [-7.736, 2.748, 5.502], [-0.76, 0.0, 6.768], [-5.413, 0.0, 6.768], [-3.893, 2.181, 6.768], [-8.547, 2.181, 6.768], [-0.779, 2.714, 6.8], [-5.433, 2.714, 6.8], [-3.874, 0.533, 6.801], [-8.527, 0.533, 6.801], [-1.554, 2.173, 8.177], [-6.208, 2.173, 8.177], [-1.545, 0.528, 8.163], [-6.198, 0.528, 8.163], [-3.098, 4.354, 8.178], [-7.752, 4.354, 8.178], [-3.108, 2.708, 8.164], [-7.762, 2.708, 8.164], [-0.776, 4.357, 9.509], [-5.429, 4.357, 9.509], [-3.878, 2.176, 9.509], [-8.531, 2.176, 9.509], [-0.776, 2.71, 9.509], [-5.429, 2.71, 9.509], [-3.878, 0.528, 9.509], [-8.531, 0.528, 9.509], [-3.078, 4.35, 10.823], [-7.773, 4.357, 10.861], [-1.532, 2.174, 10.874], [-6.223, 2.181, 10.839], [-3.08, 2.707, 10.825], [-7.776, 2.711, 10.862], [-1.528, 0.523, 10.88], [-6.223, 0.532, 10.847], [-3.888, 2.159, 12.141], [-8.53, 2.181, 12.265], [-3.892, 0.53, 12.14], [-8.532, 0.54, 12.276], [-0.784, 4.354, 12.296], [-5.404, 4.36, 12.166], [-0.771, 2.71, 12.276], [-5.395, 2.728, 12.147], [-3.112, 4.258, 13.366], [-7.594, 4.317, 13.452], [-1.669, 2.144, 13.552], [-6.142, 2.18, 13.449], [-3.142, 2.722, 13.407], [-7.587, 2.768, 13.438], [-1.694, 0.546, 13.559], [-6.123, 0.591, 13.496], [-5.523, 4.908, 15.421], [-8.62, 5.013, 15.832], [-11.663, 4.989, 15.659], [-3.864, 2.826, 15.483], [-7.289, 2.84, 15.599], [-10.13, 2.796, 15.779], [-5.508, 2.827, 17.572], [-8.59, 2.83, 17.761], [-11.796, 2.839, 17.667], [-4.01, 5.015, 17.612], [-6.996, 5.007, 17.65], [-10.209, 5.027, 17.689], [-5.521, 5.012, 19.699], [-8.623, 5.012, 19.699], [-11.725, 5.012, 19.699], [-3.97, 2.831, 19.699], [-7.072, 2.831, 19.699], [-10.174, 2.831, 19.699], [-5.521, 2.831, 21.804], [-8.623, 2.831, 21.804], [-11.725, 2.831, 21.804], [-3.97, 5.012, 21.804], [-7.072, 5.012, 21.804], [-10.174, 5.012, 21.804]]}, "run_times": ["search of a film's placings with PET-MAD (80 atoms): 107 s on 16 vCPUs (AMD EPYC).", "r²SCAN+rVV10 relaxation of a slab, 5 runs (24 to 80 atoms): 41 to 166 s each on 16 vCPUs (AMD EPYC, Intel Xeon).", "r²SCAN+rVV10 levels of a slab (80 atoms): 29 s on 16 vCPUs (Intel Xeon)."]}